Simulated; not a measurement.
{"formula": "PbTi3O7", "space_group": "P2_1/m", "property": "infrared spectrum", "method": {"name": "r²SCAN, from the harmonic vibrations at Γ and the Born charges", "program": "dft", "known_error": "In our tests of r²SCAN on 200 measured infrared and Raman lines of 41 crystals, half of the frequencies were within 1.6% and nine in ten within 7%, soft ones worst, but no intensity was compared with a measurement."}, "notes": ["By symmetry, the optical modes are 22Ag + 11Bg, seen in Raman spectra alone; and 10Au + 20Bu, seen in infrared spectra alone.", "The lines are at their harmonic, transverse frequencies. Stability away from Γ wasn't calculated. Only some are described one by one, mostly the strongest. Intensities are areas, averaged over directions and for a mole of the formula as it's written. A relative one has the largest as 100, and is null where symmetry forbids the line. Brackets give the direction of the field that is absorbed. Only the main shares of the kinetic energy are given. A line with no motion named may still stretch bonds.", "The values leave out spin–orbit coupling.", "The remaining notes are on the crystal's structure and ground state.", "The gap in r²SCAN is typically 20 to 30% too narrow, by our tests."], "caution": "Some of these results are doubtful; see the notes after them.", "structure": {"cell": {"a": 6.607, "b": 3.805, "c": 10.757, "beta": 98.2}, "sites": [["Pb", "2e", 0.0042, 0.25, 0.1503], ["Ti", "2e", 0.2538, 0.25, 0.6553], ["Ti", "2e", 0.5517, 0.25, 0.8986], ["Ti", "2e", 0.6942, 0.25, 0.5653], ["O", "2e", 0.2504, 0.25, 0.8237], ["O", "2e", 0.3556, 0.25, 0.4787], ["O", "2e", 0.4741, 0.25, 0.0732], ["O", "2e", 0.566, 0.25, 0.7143], ["O", "2e", 0.7443, 0.25, 0.383], ["O", "2e", 0.8324, 0.25, 0.9443], ["O", "2e", 0.9553, 0.25, 0.629]], "relaxed_in": "r²SCAN", "starting_structure": "a calculated one from the Materials Project"}, "values": {"infrared_active_lines": 30, "strongest_line_cm-1": 411, "its_intensity_km_per_mol": 2836, "total_intensity_km_per_mol": 20931, "highest_polar_longitudinal_frequency_cm-1": 906, "lines": [{"frequency_cm-1": 53, "symmetry": "Bg", "relative_intensity": null, "raman_active": true, "kinetic_energy": "Pb 99%"}, {"frequency_cm-1": 194, "symmetry": "Au (∥ b)", "relative_intensity": 66, "raman_active": false, "kinetic_energy": "O 57%, Ti 43%"}, {"frequency_cm-1": 202, "symmetry": "Bu (⊥ b)", "relative_intensity": 34, "raman_active": false, "kinetic_energy": "O 50%, Ti 50%"}, {"frequency_cm-1": 229, "symmetry": "Bu (⊥ b)", "relative_intensity": 64, "raman_active": false, "kinetic_energy": "O 55%, Ti 45%", "motion": "stretches Ti–O"}, {"frequency_cm-1": 257, "symmetry": "Au (∥ b)", "relative_intensity": 67, "raman_active": false, "kinetic_energy": "O 63%, Ti 37%"}, {"frequency_cm-1": 316, "symmetry": "Bu (⊥ b)", "relative_intensity": 98, "raman_active": false, "kinetic_energy": "O 65%, Ti 35%", "motion": "stretches Ti–O"}, {"frequency_cm-1": 392, "symmetry": "Au (∥ b)", "relative_intensity": 57, "raman_active": false, "kinetic_energy": "O 93%", "motion": "stretches Ti–O"}, {"frequency_cm-1": 411, "symmetry": "Bu (⊥ b)", "relative_intensity": 100, "raman_active": false, "kinetic_energy": "O 55%, Ti 44%", "motion": "stretches Ti–O"}, {"frequency_cm-1": 428, "symmetry": "Au (∥ b)", "relative_intensity": 50, "raman_active": false, "kinetic_energy": "O 97%", "motion": "stretches Ti–O"}, {"frequency_cm-1": 824, "symmetry": "Bu (⊥ b)", "relative_intensity": 29, "raman_active": false, "kinetic_energy": "O 90%", "motion": "stretches Ti–O"}], "all_absorbing_lines_cm-1": [56, 73, 79, 107, 145, 158, 194, 202, 229, 257, 263, 268, 298, 303, 316, 322, 328, 387, 391, 392, 411, 428, 486, 493, 507, 555, 605, 642, 692, 824], "their_relative_intensities": [6, 1, 8, 0, 18, 2, 66, 34, 64, 67, 12, 14, 9, 2, 98, 3, 11, 12, 2, 57, 100, 50, 3, 4, 15, 0, 7, 21, 23, 29]}, "ground_state": {"method": "r²SCAN", "program": "dft", "energy_above_hull_meV_per_atom": 0, "magnetic_order": "none"}, "notes_on_the_results": {"notes": ["The second strongest line, at 316 cm⁻¹, is 98% as strong as the strongest, so a small error could make them change places.", "The Born charges, as means over directions and each element's atoms, are 3.52 for Pb, 5.85 for Ti and −3.01 for O."]}, "run_times": {"this_property": ["r²SCAN DFPT Γ-point phonons, permittivity and Born charges with their ground state (22 atoms, 60 k-points, 240-point k-mesh for the field's response in a reduced basis): 28 min on 16 vCPUs (AMD EPYC)."]}}